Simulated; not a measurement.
{"formula": "Ba(BF4)(PF6)", "space_group": "P-62m", "property": "Raman spectrum", "method": {"name": "harmonic modes at Γ, from force constants, Born charges and Raman tensors by perturbation theory in r²SCAN, with Placzek's formula for a powder's areas at 532 nm and 300 K, off resonance", "program": "The DFT code, with our own scripts for the modes, their symmetries and their areas", "known_error": "In our tests on 40 insulators, half of 110 measured Raman lines were met within 1.4%, and nine in ten within 7%; none of those crystals had an imaginary mode at Γ."}, "notes": ["Strongest means of largest area. Widths aren't calculated, and a narrow line may stand taller.", "A mode whose frequency is imaginary or zero has no Raman strength.", "Only a few kinds of bond are examined in naming a mode's motion, so it may also stretch others.", "A negative frequency is an imaginary one.", "The remaining notes are on the crystal's structure and ground state.", "The gap of a halide in r²SCAN is typically 25 to 35% too narrow, by our tests."], "caution": "Some of these results are doubtful; see the notes after them.", "structure": {"cell": {"a": 10.407, "c": 6.171}, "sites": [["Ba", "1a", 0, 0, 0], ["Ba", "2d", "1/3", "2/3", 0.5], ["B", "3g", 0.2486, 0, 0.5], ["P", "3f", 0.5623, 0, 0], ["F", "3f", 0.4098, 0, 0], ["F", "3f", 0.7174, 0, 0], ["F", "6i", 0.1717, 0, 0.3148], ["F", "6k", 0.1264, 0.39, 0.5], ["F", "12l", 0.1276, 0.6276, 0.1861]], "relaxed_in": "r²SCAN", "starting_structure": "a calculated one from the Materials Project"}, "values": {"lines_allowed_by_symmetry": 49, "strongest_line_cm-1": null, "strongest_line_percent_of_area": null, "strongest_line_efficiency_1e-9_per_cm_per_sr": null, "total_efficiency_1e-9_per_cm_per_sr": null, "lines": [{"frequency_cm-1": -28, "symmetry": "E″", "area_percent_of_strongest": null, "kinetic_energy_and_motion": "F 100%; turns PF₆ groups"}, {"frequency_cm-1": 15, "symmetry": "E″", "area_percent_of_strongest": null, "kinetic_energy_and_motion": "F 100%; turns PF₆ groups"}, {"frequency_cm-1": 33, "symmetry": "E′", "area_percent_of_strongest": null, "kinetic_energy_and_motion": "F 96%; turns BF₄ groups"}, {"frequency_cm-1": 48, "symmetry": "E′", "area_percent_of_strongest": null, "kinetic_energy_and_motion": "F 96%; turns PF₆ groups"}, {"frequency_cm-1": 53, "symmetry": "E″", "area_percent_of_strongest": null, "kinetic_energy_and_motion": "F 98%"}, {"frequency_cm-1": 57, "symmetry": "A1′", "area_percent_of_strongest": null, "kinetic_energy_and_motion": "F 79%, P 20%; shifts PF₆ groups"}, {"frequency_cm-1": 61, "symmetry": "E′", "area_percent_of_strongest": null, "kinetic_energy_and_motion": "F 69%, Ba 16%; shifts PF₆ groups"}, {"frequency_cm-1": 71, "symmetry": "E″", "area_percent_of_strongest": null, "kinetic_energy_and_motion": "F 99%; turns BF₄ groups"}, {"frequency_cm-1": 72, "symmetry": "E′", "area_percent_of_strongest": null, "kinetic_energy_and_motion": "F 54%, Ba 36%"}, {"frequency_cm-1": 82, "symmetry": "E″", "area_percent_of_strongest": null, "kinetic_energy_and_motion": "F 83%, P 17%; shifts PF₆ groups"}, {"frequency_cm-1": 86, "symmetry": "E′", "area_percent_of_strongest": null, "kinetic_energy_and_motion": "F 59%, Ba 30%"}, {"frequency_cm-1": 106, "symmetry": "E″", "area_percent_of_strongest": null, "kinetic_energy_and_motion": "F 91%; shifts BF₄ groups"}, {"frequency_cm-1": 110, "symmetry": "E′", "area_percent_of_strongest": null, "kinetic_energy_and_motion": "Ba 84%"}, {"frequency_cm-1": 141, "symmetry": "E′", "area_percent_of_strongest": null, "kinetic_energy_and_motion": "Ba 52%, F 44%"}, {"frequency_cm-1": 151, "symmetry": "A1′", "area_percent_of_strongest": null, "kinetic_energy_and_motion": "F 89%; shifts BF₄ groups"}, {"frequency_cm-1": 152, "symmetry": "E′", "area_percent_of_strongest": null, "kinetic_energy_and_motion": "F 56%, Ba 39%; shifts BF₄ groups"}, {"frequency_cm-1": 294, "symmetry": "E″", "area_percent_of_strongest": null, "kinetic_energy_and_motion": "F 100%; bends PF₆ groups"}, {"frequency_cm-1": 296, "symmetry": "E′", "area_percent_of_strongest": null, "kinetic_energy_and_motion": "F 100%; bends PF₆ groups"}, {"frequency_cm-1": 307, "symmetry": "E″", "area_percent_of_strongest": null, "kinetic_energy_and_motion": "F 100%; bends PF₆ groups"}, {"frequency_cm-1": 341, "symmetry": "E″", "area_percent_of_strongest": null, "kinetic_energy_and_motion": "F 100%; bends BF₄ groups"}, {"frequency_cm-1": 343, "symmetry": "E′", "area_percent_of_strongest": null, "kinetic_energy_and_motion": "F 100%; bends BF₄ groups"}, {"frequency_cm-1": 347, "symmetry": "A1′", "area_percent_of_strongest": null, "kinetic_energy_and_motion": "F 100%; bends BF₄ groups"}, {"frequency_cm-1": 443, "symmetry": "E′", "area_percent_of_strongest": null, "kinetic_energy_and_motion": "F 100%; bends PF₆ groups"}, {"frequency_cm-1": 444, "symmetry": "A1′", "area_percent_of_strongest": null, "kinetic_energy_and_motion": "F 100%; bends PF₆ groups"}, {"frequency_cm-1": 461, "symmetry": "E″", "area_percent_of_strongest": null, "kinetic_energy_and_motion": "F 100%; bends PF₆ groups"}, {"frequency_cm-1": 462, "symmetry": "E′", "area_percent_of_strongest": null, "kinetic_energy_and_motion": "F 100%; bends PF₆ groups"}, {"frequency_cm-1": 525, "symmetry": "E′", "area_percent_of_strongest": null, "kinetic_energy_and_motion": "F 90%; bends BF₄ groups"}, {"frequency_cm-1": 525, "symmetry": "E″", "area_percent_of_strongest": null, "kinetic_energy_and_motion": "F 92%; bends BF₄ groups"}, {"frequency_cm-1": 528, "symmetry": "A1′", "area_percent_of_strongest": null, "kinetic_energy_and_motion": "F 91%; bends BF₄ groups"}, {"frequency_cm-1": 533, "symmetry": "E′", "area_percent_of_strongest": null, "kinetic_energy_and_motion": "F 90%; bends BF₄ groups"}, {"frequency_cm-1": 535, "symmetry": "E″", "area_percent_of_strongest": null, "kinetic_energy_and_motion": "F 99%; stretches P–F antisymmetrically"}, {"frequency_cm-1": 539, "symmetry": "A1′", "area_percent_of_strongest": null, "kinetic_energy_and_motion": "F 81%, P 18%; bends PF₆ groups"}, {"frequency_cm-1": 542, "symmetry": "E′", "area_percent_of_strongest": null, "kinetic_energy_and_motion": "F 82%, P 17%; bends PF₆ groups"}, {"frequency_cm-1": 550, "symmetry": "E″", "area_percent_of_strongest": null, "kinetic_energy_and_motion": "F 80%, P 19%; bends PF₆ groups"}, {"frequency_cm-1": 552, "symmetry": "E′", "area_percent_of_strongest": null, "kinetic_energy_and_motion": "F 82%, P 17%; bends PF₆ groups"}, {"frequency_cm-1": 558, "symmetry": "E′", "area_percent_of_strongest": null, "kinetic_energy_and_motion": "F 98%; stretches P–F antisymmetrically"}, {"frequency_cm-1": 574, "symmetry": "A1′", "area_percent_of_strongest": null, "kinetic_energy_and_motion": "F 98%; stretches P–F antisymmetrically"}, {"frequency_cm-1": 735, "symmetry": "E′", "area_percent_of_strongest": null, "kinetic_energy_and_motion": "F 99%; stretches P–F symmetrically"}, {"frequency_cm-1": 736, "symmetry": "A1′", "area_percent_of_strongest": null, "kinetic_energy_and_motion": "F 99%; stretches P–F symmetrically"}, {"frequency_cm-1": 778, "symmetry": "E″", "area_percent_of_strongest": null, "kinetic_energy_and_motion": "P 61%, F 39%; stretches P–F antisymmetrically"}, {"frequency_cm-1": 780, "symmetry": "E′", "area_percent_of_strongest": null, "kinetic_energy_and_motion": "P 61%, F 39%; stretches P–F antisymmetrically"}, {"frequency_cm-1": 801, "symmetry": "E′", "area_percent_of_strongest": null, "kinetic_energy_and_motion": "F 99%; stretches B–F symmetrically"}, {"frequency_cm-1": 804, "symmetry": "A1′", "area_percent_of_strongest": null, "kinetic_energy_and_motion": "F 100%; stretches B–F symmetrically"}, {"frequency_cm-1": 863, "symmetry": "A1′", "area_percent_of_strongest": null, "kinetic_energy_and_motion": "P 57%, F 42%; stretches P–F antisymmetrically"}, {"frequency_cm-1": 885, "symmetry": "E′", "area_percent_of_strongest": null, "kinetic_energy_and_motion": "P 59%, F 41%; stretches P–F antisymmetrically"}, {"frequency_cm-1": 1046, "symmetry": "E′", "area_percent_of_strongest": null, "kinetic_energy_and_motion": "B 80%, F 19%; stretches B–F antisymmetrically"}, {"frequency_cm-1": 1056, "symmetry": "E″", "area_percent_of_strongest": null, "kinetic_energy_and_motion": "B 80%, F 20%; stretches B–F antisymmetrically"}, {"frequency_cm-1": 1057, "symmetry": "E′", "area_percent_of_strongest": null, "kinetic_energy_and_motion": "B 81%, F 19%; stretches B–F antisymmetrically"}, {"frequency_cm-1": 1122, "symmetry": "A1′", "area_percent_of_strongest": null, "kinetic_energy_and_motion": "B 78%, F 21%; stretches B–F antisymmetrically"}], "optical_modes_by_where_symmetry_allows_them": {"Raman": "11A1′ + 15E″", "infrared": "11A2″", "Raman and infrared": "23E′", "neither Raman nor infrared": "6A1″ + 10A2′"}, "mean_electronic_permittivity": 1.85}, "ground_state": {"method": "r²SCAN", "program": "dft", "energy_above_hull_meV_per_atom": 0, "magnetic_order": "none"}, "notes_on_the_results": {"notes": ["Its lines under 50 cm⁻¹ aren't counted among the strongest, in the shares or in the efficiencies. They lie close to the laser's own line, and their areas go nearly as the inverse square of an unsure frequency. As calculated, and in percent of the strongest line above 50 cm⁻¹, those areas are 2 at 15, 4 at 33 and under 1 at 48 cm⁻¹.", "By the unsettled areas, the line of largest area above 50 cm⁻¹, at 736 cm⁻¹ and of symmetry A1′, has an efficiency of 15.6 × 10⁻⁹ per cm and steradian, and 33% of the area of all the transverse lines above 50 cm⁻¹. Together, they have 47.3 × 10⁻⁹ per cm and steradian.", "No strongest line or area counts as a value, since the structure is unstable as calculated.", "In the vibration at 736 cm⁻¹, with the largest move of an atom taken as 0.1 Å, the first-order changes of length include +0.06 to +0.11 Å for P–F (1.59 to 1.63 Å long, and changing most at 1.61) and −0.10 to 0.00 Å for Ba–F (2.59 to 2.94 Å long, and changing most at 2.94).", "For the three strongest lines above 50 cm⁻¹ by the unsettled areas, the sites with at least 15% of the kinetic energy are: F5 (60%) and F2 (25%) in the A1′ line at 736 cm⁻¹; F4 (50%) and F3 (49%) in the A1′ line at 804 cm⁻¹; F5 (90%) in the E″ line at 535 cm⁻¹. An element's sites are numbered in the structure's order.", "An imaginary frequency means that in r²SCAN the crystal would distort along that vibration. Moving the atoms along the vibration at 38i cm⁻¹ would lower the space group to P-6.", "Polar modes are given at their transverse frequencies, with only the Raman area that is scattered within about 15 cm⁻¹ of those. Their longitudinal and oblique waves scatter at other frequencies, up to 1133 cm⁻¹, and are left out of the lines, the total and the shares.", "An imaginary mode, A2′ at 38i cm⁻¹, isn't Raman-active, and so isn't among the lines.", "Its harmonic spectrum, by frozen waves, has a mode of 40i cm⁻¹ at L, so the crystal may distort at 0 K, and all of this is for the undistorted structure."]}, "run_times": {"this_property": ["r²SCAN DFPT Γ-point phonons, permittivity and Born charges with their ground state (39 atoms, 36 k-points, further k-points of its own for the field's response): 2.6 min on 16 vCPUs (AMD EPYC).", "r²SCAN DFPT Raman tensors and χ⁽²⁾ with their ground state (39 atoms, 12 k-points, further k-points of its own for the field's response): 2.3 min on 16 vCPUs (AMD EPYC).", "Together these used 78 vCPU-minutes."]}}